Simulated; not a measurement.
{"formula": "HfOSe", "space_group": "P2_13", "property": "elastic stiffness", "method": {"name": "r²SCAN, from the stresses under strains of about 1% with the atoms relaxed, at 0 K", "program": "dft", "known_error": "In our tests of r²SCAN on semiconductors and insulators without moments, the bulk modulus was typically 6% from the measured one (167 crystals), and the shear modulus 4%, mostly too high (57)."}, "notes": ["The constants are the independent ones, in Voigt's notation.", "The first three moduli are a polycrystal's, as Hill's means of Reuss's and Voigt's bounds, and they give the sound speeds and the Debye temperature. The hydrostatic bulk modulus is a single crystal's, in the limit of zero pressure. The minimum conductivity is Cahill's estimate of what vibrations alone would carry in the same solid fully disordered, at high temperature, and isn't the crystal's.", "An elastically stable crystal can still have unstable vibrations.", "The values leave out spin–orbit coupling.", "The remaining notes are on the crystal's structure and ground state.", "The gap in r²SCAN is typically 20 to 30% too narrow, by our tests.", "With spin–orbit coupling a gap in r²SCAN is usually too narrow, so it needn't be nearer the real one than the gap without."], "values": {"bulk_modulus_GPa": 141, "shear_modulus_GPa": 61.2, "young_modulus_GPa": 160, "poisson_ratio": 0.31, "elastically_stable": true, "elastic_constants_GPa": {"C11": 215, "C12": 104, "C44": 65.3}, "density_g_per_cm3": 9.28, "hydrostatic_bulk_modulus_GPa": 141, "bulk_modulus_bounds_GPa": [141, 141], "shear_modulus_bounds_GPa": [61.1, 61.4], "universal_anisotropy_index": 0.03, "bulk_over_shear_modulus": 2.3, "young_moduli_along_x_y_z_GPa": [148, 148, 148], "linear_compressibilities_along_x_y_z_per_TPa": [2.37, 2.37, 2.37], "longitudinal_sound_speed_km_per_s": 4.89, "transverse_sound_speed_km_per_s": 2.57, "mean_sound_speed_km_per_s": 2.87, "debye_temperature_K": 337, "minimum_lattice_thermal_conductivity_W_per_m_K": 0.87}, "structure": {"cell": {"a": 5.806}, "sites": [["Hf", "4a", 0.3269, 0.3269, 0.3269], ["O", "4a", 0.9002, 0.9002, 0.9002], ["Se", "4a", 0.5902, 0.5902, 0.5902]], "relaxed_in": "r²SCAN", "starting_structure": "a calculated one from the Alexandria database"}, "ground_state": {"method": "r²SCAN", "program": "dft", "energy_above_hull_meV_per_atom": 65, "magnetic_order": "none"}, "run_times": {"this_property": ["r²SCAN relaxation in a fixed cell for the elastic constants, 2 runs (12 atoms, 5×5×5 k-mesh, 5 steps): 22 s each on 16 vCPUs (AMD EPYC)."]}}